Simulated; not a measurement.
{"formula": "V2Si", "space_group": "Pnma", "property": "plasma frequency and Fermi velocity", "method": {"name": "r²SCAN", "program": "The DFT code and BoltzTraP2 26.3.1", "known_error": "In our tests on 28 metals, its plasma frequencies missed the measured ones by 13% in the median and were mostly too high, most of all in the magnets Fe and FeSn, at 1.7 and 2.6 times the measured."}, "notes": ["BoltzTraP2 interpolated the bands from 570 irreducible k-points. The sums over the Fermi surface are at 300 K, without spin–orbit coupling. The plasma frequency is Drude's, unscreened. All electrons are taken to have one mean free path λ, which isn't calculated. Correlations that make electrons heavier are left out.", "These are the figures of the magnetic order that is given, and can change much with that order."], "caution": "Some of these results are doubtful; see the notes after them.", "values": {"plasma_frequency_eV": 1.49, "rms_fermi_velocity_1e5_m_per_s": 2.17, "resistivity_times_mean_free_path_1e-16_ohm_m2": 50.6, "lowest_plasma_frequency_eV": 1.37, "highest_plasma_frequency_eV": 1.65, "resistivity_times_mean_free_path_along_best_axis_1e-16_ohm_m2": 39.0, "resistivity_times_mean_free_path_along_worst_axis_1e-16_ohm_m2": 63.6}, "structure": {"cell": {"a": 6.313, "b": 3.231, "c": 7.825}, "sites": [["V", "4c", 0.0537, 0.25, 0.1751], ["V", "4c", 0.1315, 0.25, 0.5657], ["Si", "4c", 0.2409, 0.25, 0.864]], "relaxed_in": "r²SCAN", "starting_structure": "a calculated one from the Alexandria database"}, "ground_state": {"method": "r²SCAN", "program": "dft", "energy_above_hull_meV_per_atom": 40, "magnetic_order": "antiferromagnetic"}, "notes_on_the_results": {"notes": ["The plasma frequency is 1.65 eV along b, 1.43 along c and 1.37 along a, with a root mean square of 1.49.", "The resistivity times λ is 39.0 × 10⁻¹⁶ Ω m² along b, 55.6 along c and 63.6 along a, with a harmonic mean of 50.6.", "In this method it has few carriers, whose number rests on a slight overlap of the bands, so these figures are only rough.", "The remaining notes are on the crystal's structure and ground state.", "DFT often gives a metal weak moments that the real one lacks, so this one's may not be real."]}, "run_times": {"this_property": ["r²SCAN single point with band energies, 5 runs (12 atoms, 600 k-points, spin-polarised): from 38 s (bands at 96 k-points) to 58 s (bands at 320 k-points) on 16 vCPUs (AMD EPYC), summing to 4.0 min.", "BoltzTraP2, band interpolation and Boltzmann transport, 3 runs (12 atoms, 18 bands): from 5 s (96 irreducible k-points) to 7 s (570 irreducible k-points) on 4 vCPUs (AMD EPYC), summing to 17 s.", "Together these used 66 vCPU-minutes."]}}